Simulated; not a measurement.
{"formula": "Ba2FeScO5", "space_group": "Cmc2_1", "property": "magnetic ground state among collinear orders", "method": {"name": "r²SCAN+U (U = 2.5 eV on Fe)", "program": "dft", "known_error": "On oxides and halides with a U in our tests, it told rightly whether a magnet has a net moment or is an antiferromagnet in 158 of 184, missed measured ordered moments by 0.3 μB on average, and gave an order to 10 of 11 that really have none. Its competing phases and elements may have used any of our builds. Put on one zero, their energies agreed within 0.13 meV per atom in nine of ten, but about one magnetic run in fifty ended in another state."}, "notes": ["The moments are spins alone, and a site's is that within a sphere whose radius is about 0.4 of its atom's shortest bond.", "A label such as O3 counts that element's sites, in the structure's order.", "In our tests on oxides, the gap in r²SCAN with a U missed measured ones by 0.5 eV on average, and was about as often too wide as too narrow."], "caution": "Some of these results are doubtful; see the notes after them.", "structure": {"cell": {"a": 3.41, "b": 15.063, "c": 10.942}, "sites": [["Ba", "4a", 0, 0.1125, 0], ["Ba", "4a", 0, 0.1338, 0.3665], ["Fe", "4a", 0, 0.4422, 0.2329], ["Sc", "4a", 0, 0.2118, 0.6563], ["O", "4a", 0, 0.0541, 0.6538], ["O", "4a", 0, 0.2891, 0.0378], ["O", "4a", 0, 0.3198, 0.2857], ["O", "4a", 0, 0.3406, 0.6777], ["O", "4a", 0, 0.499, 0.3814]], "relaxed_in": "r²SCAN+U (U = 2.5 eV on Fe)", "starting_structure": "a calculated one from the Alexandria database"}, "values": {"magnetic_order": "antiferromagnetic", "kind_of_order_is_decided_in_this_method": true, "net_moment_μB_per_formula_unit": 0.0, "site_moments_μB": {"Fe": [3.66, -3.66], "O3": [0.18, -0.18], "O5": [0.22, -0.22]}, "list_of_orders": [{"order": "the ground state's order (spins opposed in all of the Fe–Fe pairs at 3.42 Å and none at 5.75 Å)", "energy_meV_per_magnetic_atom": -90}, {"order": "spins opposed in all of the Fe–Fe pairs at 3.42 Å and half at 5.75 Å", "energy_meV_per_magnetic_atom": -89}, {"order": "spins opposed in all of the Fe–Fe pairs at 3.42 Å and all at 5.75 Å", "energy_meV_per_magnetic_atom": -88}, {"order": "spins opposed in half of the Fe–Fe pairs at 3.42 Å and none at 5.75 Å", "energy_meV_per_magnetic_atom": -46}, {"order": "parallel spins", "energy_meV_per_magnetic_atom": 0}]}, "ground_state": {"method": "r²SCAN+U", "program": "dft", "energy_above_hull_meV_per_atom": 93}, "notes_on_the_results": {"notes": ["By their coarse meshes of k-points, the list's energies can be several meV off.", "The crystal lies 93 meV per atom above another structure of this formula, one built by analogy with a form of Ba₂YFeO₅, in space group P2_1/m.", "Spins are opposed in all of the Fe–Fe pairs at 3.41 Å. The spins form alternating (110) layers, 3.3 Å apart.", "This is the lowest state found from 12 collinear starts. The list's distances and energies, per Fe, are from rougher runs with fewer k-points, on the structure relaxed from parallel spins. With the two compared states relaxed and with the full k-points, this state lies 96 meV per Fe below parallel spins. The list leaves out further states, from −46 up."]}}